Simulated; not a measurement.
{"formula": "NbCuZn11", "space_group": "C2/m", "property": "orbital make-up of the electronic states", "method": {"name": "r²SCAN, with Löwdin's projections of the states", "program": "our DFT code", "known_error": "In our tests on 61 crystals, our DFT code and VASP agreed within 0.05 eV on a centre and 1 point on a share nine times in ten, but another choice of orbitals often changes a share by 10 to 60% of itself, and typically moves a centre by 0.1 eV, or by 0.3 for an early metal's d and 0.7 for a metal's p."}, "notes": ["Our DFT code projects the states on free atoms' orbitals, made orthogonal by Löwdin's method, and our own script averages over energy, so counts and shares are approximate.", "A shell's centre is the mean energy of the middle 80% of its filled states, over all its element's atoms, and its marks are the means around their 10% and 90% points. Its count includes its share of the bonds, so a formally empty shell has one too.", "In our tests against measurement (in arXiv:1505.05245 and arXiv:2007.11150), r²SCAN put the d states of Zn and Cd 1.6 to 3.2 eV too high.", "Energies are from the Fermi level, and states are counted down to −12 eV, or −17 for Nb 4d and Zn 3d. A shell may have gaps between its marks, so its centre is a mean and needn't be a level. Weight in a distant band can pull a mark far out, and the centre too.", "Densities of states are of both spins, and are converged to about 5%, except beside narrow peaks and in dips. Those at the Fermi level are averaged over about 0.1 eV, so beside a steep edge they take in its tail."], "caution": "Some of these results are doubtful; see the notes after them.", "values": {"filled_shells": {"Nb 4d": {"electrons_per_atom": 5.1, "centre_eV": -1.74, "lower_mark_eV": -5.6, "upper_mark_eV": -0.3}, "Cu 3d": {"electrons_per_atom": 9.8, "centre_eV": -3.7, "lower_mark_eV": -4.8, "upper_mark_eV": -2.7}, "Zn 3d": {"electrons_per_atom": 10.0, "centre_eV": -7.92, "lower_mark_eV": -8.7, "upper_mark_eV": -7.3}}, "states_at_the_fermi_level_per_eV_per_atom": 0.24, "mean_states_per_eV_per_atom_in_ranges_from_the_fermi_level": {"−1.5 to 0 eV": 0.35, "−0.3 to 0 eV": 0.28, "0 to 0.3 eV": 0.24, "0 to 1.5 eV": 0.26}, "shares_at_the_fermi_level_percent": {"Nb 4d": 44, "Zn 3d": 2, "Cu 3d": 2, "the rest": 52}, "states_at_the_fermi_level_per_eV_per_atom_of_its_element": {"Nb 4d": 1.37, "Cu 3d": 0.05, "Zn 3d": 0.006}}, "structure": {"cell": {"a": 5.09, "b": 11.933, "c": 6.511, "beta": 112.98}, "sites": [["Nb", "2a", 0, 0, 0], ["Cu", "2d", 0, 0.5, 0.5], ["Zn", "2c", 0, 0, 0.5], ["Zn", "4e", 0.25, 0.25, 0], ["Zn", "8j", 0.1006, 0.3963, 0.2103], ["Zn", "8j", 0.184, 0.172, 0.3505]], "relaxed_in": "r²SCAN", "starting_structure": "a calculated one from the Alexandria database"}, "ground_state": {"method": "r²SCAN", "program": "our DFT code", "energy_above_hull_meV_per_atom": 36, "magnetic_order": "none"}, "notes_on_the_results": {"notes": ["Within 1.5 eV of the Fermi level the density of states, per eV and atom and averaged over about 0.1 eV, is highest (0.49) at −1.45 eV. Within 1.5 eV of the Fermi level it is lowest (0.19) at +0.50 eV.", "The rest of the states lies in shells that aren't named, such as most elements' outer s, or in no orbital, as between the atoms. At the Fermi level it is so large that the named shells are a poor description. Most metals' empty p shells aren't projected on, so their neighbours' counts and shares take in part of that weight."]}, "run_times": {"this_property": ["Our DFT code, r²SCAN single point with density of states (13 atoms, 384 k-points, 2,475-point k-mesh for the density of states): 76 s on 16 vCPUs (AMD EPYC)."]}}